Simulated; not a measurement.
{"what": "The least recoil energy that knocks H off a surface, as in sputtering and in the ion step of plasma atomic layer etching", "surface": "α-cristobalite SiO₂(101) with 4.9 F per nm², then modified (added HF: 1 in the cell, or 0.6 per nm²)", "kick": "It's given to the H atom, along the outward normal.", "series": "Other records change the material, its ending, the modifier, its coverage, the kicked atoms or the angle.", "method": "Born–Oppenheimer molecular dynamics in plane-wave PAW DFT, with r²SCAN in VASP, a cutoff of 400 eV and no dipole correction. It has Γ alone, Gaussian smearing of 0.08 eV, whose free energy it follows, and the PAW files F, H, O and Si.", "search": "The kicked atoms are given one common velocity, and the rest start still, at 0 K. Velocity Verlet moves them on VASP's forces, with no thermostat and a time step that keeps each move under about 0.1 Å. As bonds stretch, the electrons are solved again from spin-polarised starts, and a lower state is taken. A trial near the threshold then goes back to about where that state became the lower. The energy that it still gains is added to the outward motion of the kicked atoms and their ligands. A trial ends once the leading atom has turned back, or has come clear, with whatever it carries, by 2.5 Å more than the covalent radii's sum and at least 4 Å, or by 0.8 Å less once it's over the whole slab and pulled by under 0.2 eV/Å. One that does neither in 1.6 ps or 700 steps, or that nears the slab's next image, counts as not leaving. One that is clear counts as leaving if it has energy to spare. That is its kinetic energy along the normal, less the binding that remains and the numerical drift of the total energy, of which a hot molecule, or one with atoms that weren't kicked, is charged only its rise's share. The binding comes from the slab and the fragment calculated apart, each neutral and as it stands. Kicks are tried until one that takes it off and one that doesn't lie within 6%. That assumes that a stronger kick never does less, which can fail where the atom runs into others or can take them with it. Where that seemed likely, a weaker kick was tried too.", "limits": "This is one site and one direction, and counts only the first flight. What leaves is taken to be neutral, and the electrons stay in their lowest state that was found. Their total spin is free to change, which a real flight may be too quick for, and would then cost more. There are no vibrations, which would spread the threshold, and no spin–orbit coupling, which would lower it for a heavy open-shell atom. It isn't the ion energy at which sputtering begins, since an ion passes on only part of its energy, and that has to be turned outwards.", "check_against_measurements": "Three thresholds in r²SCAN were checked against electron-beam damage. A threshold's largest part is the energy to free an atom, which was checked by 24 elements' cohesive energies, without zero-point or spin–orbit terms. In r²SCAN those are a mean of 0.36 eV (6%) off, and the differences between elements 0.51 eV (25%), of which 94% have the right sign. The three thresholds meet the marks that were set beforehand, and those differences miss theirs, of 20%. Neither check has a surface of this sort, so it's unchecked.", "slab": "F₉H₉O₅₆Si₃₂, over 163 Å². The slab was cut from the bulk crystal, with two sheets of tetrahedra. Its lowest layers are held at the bulk's places, and their cut bonds are capped with H. Its top was annealed with the learned potential PET-MAD-S 1.6, and r²SCAN+rVV10 then chose among several forms. The modified layer is the lowest, in r²SCAN+rVV10 in our DFT code, of those that learned potentials proposed after 3,459 trial structures. A plasma leaves a layer that is less ordered, and often thicker. Its lattice is r²SCAN+rVV10's, from our DFT code. Its free atoms were relaxed in r²SCAN in VASP, to a largest force of 0.03 eV/Å.", "threshold_in_r²SCAN": {"eV": 6.41, "between_eV": [6.237, 6.58], "found": "as the middle of those two kicks, to within 2.7%", "the_H_leaves_just_above_it_as": "H", "ratio_to_the_frozen_removal_energy": 1.15}, "the_kicked_atoms": {"about": "In r²SCAN, before the kick. Bonds are judged by distance, up to 1.25 times the covalent radii's sum, but none is counted between a compound's cations, and only one for an H on a non-metal. Bader's charges scatter by about 0.1 e between like atoms.", "kicked_mass_Da": 1.0, "depth_of_the_H_under_the_highest_atom_Å": 0.0, "bonds_to_the_rest_Å": {"H–O": [0.96]}, "Bader_charges_e": {"the_kicked_H": 0.67, "mean_of_the_atoms_that_hold_it": {"O": -1.44}}, "the_slab's_gap_on_these_k_points_eV": 7.02}, "frozen_removal_energy": {"about": "The energy to take the kicked atoms far away with every atom frozen, theirs and the slab's, as single points on the r²SCAN structure. The slab and the free atoms are each neutral, and each the lowest that a few starting spins led to. The other methods start from r²SCAN's electronic states, and only rVV10 has long-range dispersion. Nothing relaxes, so it's more than a desorption energy.", "eV": {"r²SCAN": 5.57, "r²SCAN+rVV10": 5.59, "PBEsol": 5.87, "RPBE": 5.42, "HSE06": 5.58}, "the_methods": "agree that it costs energy", "spread_eV": 0.46, "spread_%_of_r²SCAN's": 8.2, "moments_in_r²SCAN_μB": {"free H": 1, "the slab that is left": 1.0}}, "trials_in_r²SCAN": [{"kick_eV": 6.237, "outcome": "the H turned back", "after_fs": 44, "steps_calculated": 66, "highest_rise_Å": 2.01, "gained_by_changes_of_spin_state_eV": 0.03, "drift_of_the_total_energy_%_of_the_kick": 0.5}, {"kick_eV": 6.58, "outcome": "H leaves", "after_fs": 19, "steps_calculated": 43, "highest_rise_Å": 2.61, "kinetic_energy_along_the_normal_eV": 0.28, "binding_that_remains_eV": 0.03, "spare_eV": 0.22, "gained_by_changes_of_spin_state_eV": 0.04, "drift_of_the_total_energy_%_of_the_kick": 0.5}, {"kick_eV": 8.097, "outcome": "H leaves", "after_fs": 11, "steps_calculated": 36, "highest_rise_Å": 2.69, "kinetic_energy_along_the_normal_eV": 2.02, "binding_that_remains_eV": 0.03, "spare_eV": 1.96, "gained_by_changes_of_spin_state_eV": 0.01, "drift_of_the_total_energy_%_of_the_kick": 0.4}], "the_slowest_flight_that_left": {"about": "In r²SCAN, after the kick of 6.58 eV. The rise, the kinetic energy and the pull are along the normal, for the centre of mass of the kicked atoms with any ligands that hung on them, less any that have broken away. Their moment is that within the PAW spheres, which hold only part of it.", "columns": ["fs", "rise_Å", "kinetic_energy_eV", "the_cell's_potential_energy_eV", "pull_back_eV_per_Å", "moment_μB"], "rows": [[1.6, 0.53, 4.62, 1.87, 5.5, 0.0], [3.65, 1.04, 2.01, 4.08, 4.54, 0.0], [6.97, 1.55, 0.8, 5.02, 1.37, 0.31], [11.71, 2.03, 0.4, 5.4, 0.44, 0.36], [17.71, 2.51, 0.29, 5.58, 0.1, 0.38]], "hardest_pull_eV_per_Å": 5.5, "at_a_rise_of_Å": 0.53, "as_H_comes_clear": {"angle_from_the_normal_deg": 56, "kinetic_energy_of_its_sideways_motion_eV": 0.6, "kinetic_energy_of_the_slab_eV": 0.14, "largest_move_of_an_atom_of_the_slab_Å": 0.22}}, "least_energy_of_a_particle_that_could_give_the_kick": {"about": "By the kinematics of one elastic head-on collision, from the r²SCAN threshold. They hold only for one direct hit from behind the atom, as by an electron that has crossed a thin foil, and aren't thresholds for a plasma's ions.", "an_ion_eV": {"He": 9.97, "Ne": 35.4, "Ar": 66.7, "Kr": 136.0, "Xe": 212.0}, "an_electron_keV": 2.94}, "tests_of_the_method": {"The frozen removal energy in r²SCAN on a shifted 2×2 mesh": {"eV": 5.57, "difference_eV": 0.0, "difference_%": 0.0}}, "structure": {"about": "In Å, with atoms counted from 0.", "cell": [[12.857, 0.0, 0.0], [-2.052, 12.692, 0.0], [0.0, 0.0, 23.0]], "symbols": ["O", "O", "O", "O", "Si", "Si", "Si", "Si", "O", "O", "O", "O", "Si", "Si", "Si", "Si", "O", "O", "O", "O", "O", "O", "O", "O", "Si", "Si", "Si", "Si", "O", "O", "O", "O", "H", "H", "H", "H", "H", "H", "H", "H", "Si", "Si", "Si", "Si", "O", "O", "O", "O", "O", "O", "O", "O", "O", "O", "O", "O", "O", "O", "O", "O", "Si", "Si", "Si", "Si", "O", "O", "O", "O", "Si", "Si", "Si", "Si", "O", "O", "O", "O", "O", "O", "O", "O", "Si", "Si", "Si", "Si", "O", "O", "O", "O", "Si", "Si", "Si", "Si", "O", "O", "O", "O", "F", "F", "F", "F", "F", "F", "F", "F", "F", "H"], "positions": [[7.535, 10.621, 3.332], [5.86, 1.102, 3.332], [11.262, 7.448, 3.332], [2.133, 4.275, 3.332], [8.264, 12.061, 3.355], [6.589, 2.542, 3.355], [-0.866, 8.888, 3.355], [2.862, 5.715, 3.355], [9.266, 0.518, 3.774], [5.539, 3.691, 3.774], [10.942, 10.037, 3.774], [1.812, 6.864, 3.774], [3.929, 9.813, 3.843], [2.254, 0.294, 3.843], [7.656, 6.64, 3.843], [11.383, 3.467, 3.843], [5.402, 9.162, 3.898], [1.675, 12.335, 3.898], [9.129, 5.989, 3.898], [0.0, 2.816, 3.898], [4.058, 11.358, 4.29], [2.383, 1.84, 4.29], [7.785, 8.186, 4.29], [11.512, 5.013, 4.29], [6.907, 9.536, 4.345], [5.232, 0.017, 4.345], [10.634, 6.363, 4.345], [1.505, 3.19, 4.345], [9.48, 12.096, 4.414], [7.806, 2.577, 4.414], [0.351, 8.923, 4.414], [4.078, 5.75, 4.414], [8.755, 12.333, 2.0], [7.08, 2.814, 2.0], [-0.375, 9.16, 2.0], [3.353, 5.987, 2.0], [3.405, 9.703, 2.474], [1.73, 0.184, 2.474], [7.132, 6.53, 2.474], [10.859, 3.357, 2.474], [9.104, 1.72, 4.847], [5.376, 4.893, 4.847], [10.776, 11.235, 4.855], [1.652, 8.066, 4.849], [2.953, 9.022, 4.863], [-0.776, 12.191, 4.863], [6.682, 5.845, 4.865], [10.407, 2.676, 4.865], [6.938, 10.148, 5.842], [5.234, 0.629, 5.845], [10.671, 6.96, 5.845], [1.506, 3.809, 5.843], [8.907, 1.146, 6.342], [5.173, 4.323, 6.343], [10.575, 10.652, 6.346], [1.489, 7.483, 6.347], [5.676, 8.503, 7.424], [1.799, 11.683, 7.344], [9.344, 5.28, 7.386], [0.136, 2.183, 7.36], [6.38, 9.955, 7.342], [4.646, 0.397, 7.329], [10.093, 6.704, 7.322], [0.929, 3.59, 7.334], [5.268, 11.091, 7.66], [3.638, 1.588, 7.732], [8.623, 8.659, 10.41], [-0.079, 4.787, 7.735], [9.471, 1.284, 7.853], [5.754, 4.479, 7.845], [-1.724, 10.832, 7.855], [2.052, 7.68, 7.854], [10.938, 0.624, 7.963], [7.216, 3.805, 7.943], [-0.266, 10.151, 7.985], [3.529, 7.047, 8.008], [2.165, 9.241, 8.24], [-1.546, 12.406, 8.205], [5.914, 6.029, 8.266], [9.61, 2.832, 8.293], [5.058, 7.381, 8.388], [1.246, 10.554, 8.349], [8.723, 4.166, 8.37], [12.451, 1.028, 8.341], [7.544, 10.132, 8.424], [5.841, 0.404, 8.417], [11.27, 6.809, 8.409], [2.135, 3.604, 8.407], [5.11, 12.252, 8.773], [3.454, 2.776, 8.81], [8.682, 10.02, 9.556], [-0.262, 5.979, 8.811], [8.449, 0.52, 8.829], [4.742, 3.736, 8.85], [10.141, 10.126, 8.895], [1.031, 6.931, 8.851], [5.146, 7.905, 9.882], [1.332, 11.11, 9.825], [8.744, 4.73, 9.846], [12.522, 1.568, 9.823], [4.943, 11.603, 10.2], [3.265, 2.179, 10.254], [8.479, 11.278, 10.504], [-0.462, 5.376, 10.252], [9.018, 7.828, 7.606], [7.903, 8.494, 11.024]], "held_atoms": [0, 1, 2, 3, 4, 5, 6, 7, 8, 9, 10, 11, 12, 13, 14, 15, 16, 17, 18, 19, 20, 21, 22, 23, 24, 25, 26, 27, 28, 29, 30, 31, 32, 33, 34, 35, 36, 37, 38, 39], "kicked_atoms": [105], "direction_of_the_kick": [0, 0, 1], "moves_of_over_0.2_Å_by_the_end_of_the_trial_at_6.58_eV": {"O 66": [-0.1, -0.02, 0.2], "H 105": [1.67, 0.74, 2.61]}}, "run_times": ["r²SCAN relaxation in VASP (106 atoms): 498 s on 32 vCPUs (AMD EPYC).", "single point in VASP (r²SCAN), 6 runs (105 to 106 atoms): 65 to 934 s each on 32 vCPUs (AMD EPYC, Intel Xeon).", "single points of a free atom or molecule in VASP, in several spin states (r²SCAN) (1 atoms): 19 s on 16 vCPUs (Intel Xeon).", "a leg of a r²SCAN trajectory in VASP, 5 runs (106 atoms): 1,103 to 4,675 s each on 32 vCPUs (AMD EPYC, Intel Xeon).", "single points in VASP (r²SCAN, r²SCAN+rVV10, PBEsol, RPBE), 2 runs (105 to 106 atoms): 133 to 412 s each on 32 vCPUs (Intel Xeon).", "single points of a free atom or molecule in VASP, in several spin states (r²SCAN, r²SCAN+rVV10, PBEsol, RPBE) (1 atoms): 44 s on 16 vCPUs (Intel Xeon).", "r²SCAN single point in VASP, with Bader's charges by critic2 (106 atoms): 120 s on 32 vCPUs (AMD EPYC).", "single points in VASP (r²SCAN, HSE06), 2 runs (105 to 106 atoms): 415 to 1,685 s each on 32 vCPUs (AMD EPYC, Intel Xeon).", "single points of a free atom or molecule in VASP, in several spin states (r²SCAN, HSE06) (1 atoms): 64 s on 16 vCPUs (AMD EPYC)."]}